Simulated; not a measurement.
{"formula": "MgSiO3", "space_group": "Pnma", "property": "a calculation that gave no result", "of": {"calculation": "the study of a defect in HSE06", "settings": {"put": "Er", "on": "Mg"}}, "method": {"name": "the study of a defect in HSE06, for the crystal as relaxed in r²SCAN", "program": "VASP 6.6.1"}, "notes": ["The remaining notes are on the crystal's structure and ground state.", "The measured crystal that matches it was made under high pressure, and may be only metastable at normal pressure.", "A real form can lie above another if it is made at high pressure or temperature. DFT can also misrank two forms, as r²SCAN puts rutile above anatase, and hcp Co above bcc.", "The gap in r²SCAN is typically 20 to 30% too narrow, by our tests."], "structure": {"cell": {"a": 4.933, "b": 6.899, "c": 4.774}, "sites": [["Mg", "4c", 0.0576, 0.25, 0.4849], ["Si", "4a", 0, 0, 0], ["O", "4c", 0.466, 0.25, 0.6034], ["O", "8d", 0.2015, 0.5534, 0.6965]], "relaxed_in": "r²SCAN", "starting_structure": "a measured one from the Crystallography Open Database"}, "ground_state": {"method": "r²SCAN", "program": "our DFT code", "energy_above_hull_meV_per_atom": 201, "magnetic_order": "none"}, "notes_on_the_results": {"notes": ["Not enough of the hybrid's runs finished soundly to give an energy.", "The remaining notes are on the crystal's structure and ground state.", "The crystal lies 201 meV per atom above another structure of this formula, a measured one (COD 1548551) in space group P2_1/c."]}, "run_times": {"this_calculation": ["Our DFT code, r²SCAN single point (20 atoms, 72 k-points): 11 s on 4 vCPUs (Intel Xeon).", "Our DFT code, HSE06 single point with band energies (20 atoms, 32 k-points, bands at 1 k-point): 34 s on 16 vCPUs (Intel Xeon).", "Our DFT code, r²SCAN single point with band energies (20 atoms, 108 k-points, bands at 4 k-points): 12 s on 4 vCPUs (Intel Xeon).", "Our DFT code, r²SCAN DFPT Γ-point phonons, permittivity and Born charges with their ground state (20 atoms, 72 k-points, further k-points of its own for the field's response): 28 s on 16 vCPUs (AMD EPYC).", "pydefect, finite-size charge corrections, 19 runs: 2 to 3 s each on 4 vCPUs, summing to 41 s."]}}